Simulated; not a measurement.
{"property": "hyperfine couplings of a paramagnetic defect, as ESR and ENDOR would see them", "host": "bixbyite Y₂O₃", "formula": "Y2O3", "defect": "Al on a site of Y", "symbol": "Al_Y", "charge": 2, "spin_S": "1", "lies_on": "site 2 of Y's 2 kinds (6 O at a mean 2.28 Å in the crystal)", "method": "Every coupling is calculated by DFT, and not measured, in the plane-wave PAW program VASP 6.6.1 (a patched build), with the tensors as in Szász, Hornos, Marsman and Gali (Phys. Rev. B 88, 075202). Each is under its method's name: the screened hybrid HSE06; DD-PBE0, an unscreened hybrid with a share of 1/ε∞ = 0.267 of exact exchange (with ε∞ from r²SCAN in our DFT code); the meta-GGA r²SCAN; or the GGA PBEsol. With less exact exchange a trapped carrier tends to spread further. The cell has 160 sites, on r²SCAN's lattice from our DFT code, with the Γ point alone, a cutoff of 400 eV and the PAW files Al_GW, O and Y_sv. The starting structure and the spin came from an earlier search over sites, shapes and spins, in r²SCAN and HSE06 in our DFT code. HSE06 relaxed it at that spin, aiming at forces under 0.05 eV/Å. Each method was then made self-consistent at that one structure and spin, from HSE06's orbitals. The contact term includes VASP's perturbative term for the core's polarisation at O, which VASP finds with a GGA's potential in every method. It leaves out the frozen core's polarisation at Al and Y. No zero-field splitting is given, since this method can't give one for spins on heavier atoms or on separate anions. The calculation is scalar-relativistic, with no spin–orbit coupling, and so has no g shift and no orbital term. It has no vibrations either. Nuclear spins, moments and abundances are from EasySpin's table, after Stone (IAEA INDC(NDS)-0658 and 0650).", "lab_check": "For nuclei other than transition-metal guests' own, the method passed its check against 73 measured couplings of 45 centres: HSE06's median error in a coupling's size was 7%, with 65 within 30%. DD-PBE0's was 7%, r²SCAN's 10% and PBEsol's 19%. HSE06's median error in 16 measured quadrupole couplings' sizes was 8%, and 58 of 71 centres had the point group of their source's model. Signs weren't checked, and many of the measured values were read from abstracts or from others' tables. Another 8 measured centres have no finished calculation.", "known_error": "In tests in HSE06 on a few centres, the largest coupling of the atom with the most spin changed by up to 7% in a cell twice as large (5 centres, in SiC, AlN, Si₃N₄ and HfO₂), by up to 3% with a higher cutoff and finer grids (9 centres), and by under 1% when relaxed further (10). In the first two of those tests, weaker couplings changed by up to 11% and 6%. All of those were at the Γ point. For five more centres in smaller cells of InGaZnO₄, In₂O₃ and ZnO, three of them at a mean-value point, the higher cutoff and finer grids changed none by over 4%. In narrower gaps the spin reaches further, and the errors are larger: for Se⁺ in Si, in PBEsol, 512 sites on a mesh changed the nearest Si's coupling by about 20%, and a weaker one by over a factor of two. Each PAW file was tested on a few small radicals or free ions, against all-electron X2C in PySCF in the same functional, with the coupling's operator by our own code. Each isotope below has VASP's error in a for the worst test with s-like spin, and for the worst with pure p or d spin, whose a comes from polarisation alone, where there was such a test. Those errors are percentages of the all-electron HSE06 value, and a positive one lies on the side away from zero. With p or d spin, much of r²SCAN's and PBEsol's difference from HSE06 in a is this error in the core's treatment, so b and the atoms' spins compare the functionals more fairly. The field gradients weren't tested in that way. Quadrupole couplings of B, Zn, Ga, Ge and In may be somewhat off. Searching 61 defects again, with three times the random moves, found a lower state at 7 of their 183 stable charges (4%).", "definitions": "Couplings are for H = S·A·I, with the state's whole spin S, and include the sign of the isotope's magnetic moment. The isotropic part a is the contact term. The axial part b is half of the dipolar principal value of largest size, so an axial tensor has a + 2b along its axis and a − b across it. At g = 2, 28.0 MHz splits a line by 1 mT. Vzz is the electric field gradient's principal value of largest size, and η is |Vxx − Vyy|/|Vzz|. In the methods other than HSE06, b and Vzz are from the principal values whose axes lie nearest to HSE06's. An atom's spin is the net spin, in electrons, of all the space that is nearer to it than to any other atom, so a vacancy's is shared among its neighbours. The parts by angular momentum are those within its PAW sphere, which misses much of a diffuse orbital and can take in some of a neighbour's. Places are in Å from the defect's middle. They and the axes are in the Cartesian frame of the primitive cell below. A small v is a vacancy.", "notes": ["The quadrupole coupling of Al may be somewhat too small, through its PAW file."], "structure_in_HSE06": {"in_words": "One Al lies 0.30 Å from a 6-fold site of Y, with 4 O at 1.82 to 1.86 Å.", "atoms_as_element_x_y_z_spin": ["Al 0.00 0.00 0.00 -0.01", "O 1.11 0.98 -1.06 0.02", "O 1.11 -0.98 1.06 0.02", "O -0.97 -1.07 -1.16 0.10", "O -0.97 1.07 1.16 0.10", "O -1.76 -1.77 1.45 0.82", "O -1.76 1.77 -1.45 0.82"]}, "spin_on_all_atoms_by_element": {"HSE06": {"Al": -0.01, "O": 2.07, "Y": -0.06}, "DD-PBE0": {"Al": -0.01, "O": 2.07, "Y": -0.06}, "r²SCAN": {"Al": -0.01, "O": 2.07, "Y": -0.06}, "PBEsol": {"Al": -0.01, "O": 2.06, "Y": -0.05}}, "isotopes": {"²⁷Al": {"I": "5/2", "γ/2π_MHz/T": 11.103, "Q_barn": 0.1466, "natural_abundance_percent": 100.0, "tests_on_radicals": {"with s-like spin": {"all_electron_a_in_HSE06_MHz": 640, "VASP's_error_percent": {"HSE06": -1, "r²SCAN": -5, "PBEsol": 0}}, "with pure p spin": {"all_electron_a_in_HSE06_MHz": -118, "VASP's_error_percent": {"HSE06": 4, "r²SCAN": 11, "PBEsol": -4}}, "VASP's_error_in_b_in_HSE06_percent": 0}}, "¹⁷O": {"I": "5/2", "γ/2π_MHz/T": -5.774, "Q_barn": -0.0256, "natural_abundance_percent": 0.038, "tests_on_radicals": {"with s-like spin": {"all_electron_a_in_HSE06_MHz": -275, "VASP's_error_percent": {"HSE06": 3, "r²SCAN": 15, "PBEsol": 6}}, "with pure p spin": {"all_electron_a_in_HSE06_MHz": -58.8, "VASP's_error_percent": {"HSE06": 5, "r²SCAN": 69, "PBEsol": 19}}, "VASP's_error_in_b_in_HSE06_percent": 2}}, "⁸⁹Y": {"I": "1/2", "γ/2π_MHz/T": -2.095, "natural_abundance_percent": 100.0, "tests_on_radicals": {"with pure d spin": "none", "with s-like spin": {"all_electron_a_in_HSE06_MHz": -782, "VASP's_error_percent": {"HSE06": 3, "r²SCAN": 4, "PBEsol": 3}}, "VASP's_error_in_b_in_HSE06_percent": 8}}}, "about_the_shells": "No symmetry was imposed on the runs. The approximate point group has those of the crystal's operations that keep the nearby atoms within 0.07 Å (0.2 Å in a flexible network, if its bonds match), and the main spins and their couplings within 15%, in HSE06 or on a mesh if one was run. Spins and tensors are averaged over it, since the supercell and its k-point often have less symmetry than the defect. Where they split like nuclei by more than that, the group found is too low. A shell is the nuclei of one element that lie about as far from the defect's middle and whose principal values match within about 5% of the largest, by symmetry or by chance. Its values are their mean, and its place, neighbours and axis are those of one of them. Only the defect's own atoms, those with the most spin and the most strongly coupled are given, and none that lies nearly as close to the defect's image in the next cell. The values are for one frozen structure, whose spin can be gathered on fewer atoms than ESR finds. A real centre that hops or tunnels between like distortions shows their average, and one on another of the host's sites may differ.", "approximate_point_group": "C2", "shells": [{"nucleus": "²⁷Al", "count": 1, "role": "the defect's own", "place_Å": "0.00 0.00 0.00", "from_the_nearest_atom_with_the_most_spin_Å": 2.89, "neighbours": "4 O at 1.82 to 1.86 Å", "spin_on_each_atom": {"HSE06": -0.011, "DD-PBE0": -0.011, "r²SCAN": -0.011, "PBEsol": -0.007}, "spin_in_its_sphere_in_HSE06": {"s": -0.001, "p": -0.003, "d": -0.002}, "isotropic_a_MHz": {"HSE06": -4.59, "DD-PBE0": -4.63, "r²SCAN": -5.1, "PBEsol": -4.85}, "axial_b_MHz": {"HSE06": 0.19, "DD-PBE0": 0.2, "r²SCAN": 0.16, "PBEsol": 0.12}, "principal_values_in_HSE06_MHz": [-4.9, -4.66, -4.21], "axis_of_b_in_HSE06": "0.00 0.75 -0.66", "quadrupole_coupling_eQVzz/h_MHz": {"HSE06": -1.99, "DD-PBE0": -1.99, "r²SCAN": -1.94, "PBEsol": -2.0}, "η_in_HSE06": 0.4}, {"nucleus": "¹⁷O", "count": 2, "role": "the one with the most spin in HSE06", "place_Å": "-1.76 1.77 -1.45", "neighbours": "3 Y at 2.24 to 2.34 Å", "spin_on_each_atom": {"HSE06": 0.817, "DD-PBE0": 0.83, "r²SCAN": 0.716, "PBEsol": 0.573}, "spin_in_its_sphere_in_HSE06": {"s": 0.011, "p": 0.654}, "isotropic_a_MHz": {"HSE06": -20.9, "DD-PBE0": -21.4, "r²SCAN": -41.4, "PBEsol": -10.4}, "core's_part_of_a_in_HSE06_MHz": 51.5, "axial_b_MHz": {"HSE06": -60.4, "DD-PBE0": -61.3, "r²SCAN": -53.8, "PBEsol": -42.0}, "principal_values_in_HSE06_MHz": [-142, 39.8, 39.1], "axis_of_b_in_HSE06": "-0.54 0.64 -0.55", "quadrupole_coupling_eQVzz/h_MHz": {"HSE06": -14.6, "DD-PBE0": -14.9, "r²SCAN": -12.7, "PBEsol": -9.61}, "η_in_HSE06": 0.07}, {"nucleus": "¹⁷O", "count": 2, "place_Å": "-3.62 3.77 -1.26", "from_the_nearest_atom_with_the_most_spin_Å": 2.74, "neighbours": "4 Y at 2.22 to 2.38 Å", "spin_on_each_atom": {"HSE06": 0.074, "DD-PBE0": 0.069, "r²SCAN": 0.104, "PBEsol": 0.126}, "spin_in_its_sphere_in_HSE06": {"s": 0.002, "p": 0.069}, "isotropic_a_MHz": {"HSE06": -7.3, "DD-PBE0": -7.34, "r²SCAN": -9.74, "PBEsol": -5.37}, "core's_part_of_a_in_HSE06_MHz": 5.51, "axial_b_MHz": {"HSE06": -6.48, "DD-PBE0": -6.14, "r²SCAN": -8.58, "PBEsol": -9.62}, "principal_values_in_HSE06_MHz": [-20.3, -0.86, -0.77], "axis_of_b_in_HSE06": "-0.66 0.71 0.24", "quadrupole_coupling_eQVzz/h_MHz": {"HSE06": -1.12, "DD-PBE0": -1.03, "r²SCAN": -1.56, "PBEsol": -1.88}, "η_in_HSE06": 0.96}, {"nucleus": "¹⁷O", "count": 2, "place_Å": "-0.97 -1.07 -1.16", "from_the_nearest_atom_with_the_most_spin_Å": 2.81, "neighbours": "1 Al at 1.85 Å and 3 Y at 2.43 to 2.66 Å", "spin_on_each_atom": {"HSE06": 0.096, "DD-PBE0": 0.09, "r²SCAN": 0.132, "PBEsol": 0.169}, "spin_in_its_sphere_in_HSE06": {"s": 0.002, "p": 0.087}, "isotropic_a_MHz": {"HSE06": -5.57, "DD-PBE0": -5.65, "r²SCAN": -8.62, "PBEsol": -3.77}, "core's_part_of_a_in_HSE06_MHz": 7.12, "axial_b_MHz": {"HSE06": -4.66, "DD-PBE0": -4.37, "r²SCAN": -6.3, "PBEsol": -7.87}, "principal_values_in_HSE06_MHz": [-14.9, -4.87, 3.04], "quadrupole_coupling_eQVzz/h_MHz": {"HSE06": -2.09, "DD-PBE0": -2.13, "r²SCAN": -1.74, "PBEsol": -1.38}, "η_in_HSE06": 0.3}, {"nucleus": "⁸⁹Y", "count": 2, "place_Å": "-2.64 2.67 0.40", "from_the_nearest_atom_with_the_most_spin_Å": 2.24, "neighbours": "6 O at 2.22 to 2.43 Å", "spin_on_each_atom": {"HSE06": -0.014, "DD-PBE0": -0.013, "r²SCAN": -0.014, "PBEsol": -0.012}, "spin_in_its_sphere_in_HSE06": {"s": -0.002, "p": -0.007, "d": -0.016}, "isotropic_a_MHz": {"HSE06": 4.46, "DD-PBE0": 4.48, "r²SCAN": 4.38, "PBEsol": 3.7}, "axial_b_MHz": {"HSE06": 0.08, "DD-PBE0": 0.08, "r²SCAN": 0.09, "PBEsol": 0.09}, "principal_values_in_HSE06_MHz": [4.61, 4.44, 4.32], "axis_of_b_in_HSE06": "0.65 -0.61 -0.44"}, {"nucleus": "⁸⁹Y", "count": 2, "place_Å": "0.10 2.34 -2.72", "from_the_nearest_atom_with_the_most_spin_Å": 2.32, "neighbours": "6 O at 2.21 to 2.37 Å", "spin_on_each_atom": {"HSE06": -0.007, "DD-PBE0": -0.007, "r²SCAN": -0.007, "PBEsol": -0.006}, "spin_in_its_sphere_in_HSE06": {"s": -0.001, "p": -0.004, "d": -0.008, "f": 0.001}, "isotropic_a_MHz": {"HSE06": 2.94, "DD-PBE0": 2.97, "r²SCAN": 2.93, "PBEsol": 2.25}, "axial_b_MHz": {"HSE06": -0.06, "DD-PBE0": -0.06, "r²SCAN": -0.08, "PBEsol": -0.07}, "principal_values_in_HSE06_MHz": [3.05, 2.95, 2.81], "axis_of_b_in_HSE06": "0.23 0.94 0.25"}, {"nucleus": "⁸⁹Y", "count": 2, "place_Å": "-2.62 0.02 2.68", "from_the_nearest_atom_with_the_most_spin_Å": 2.34, "neighbours": "6 O at 2.22 to 2.48 Å", "spin_on_each_atom": {"HSE06": -0.007, "DD-PBE0": -0.006, "r²SCAN": -0.007, "PBEsol": -0.006}, "spin_in_its_sphere_in_HSE06": {"s": -0.001, "p": -0.005, "d": -0.007}, "isotropic_a_MHz": {"HSE06": 2.71, "DD-PBE0": 2.74, "r²SCAN": 2.73, "PBEsol": 2.1}, "axial_b_MHz": {"HSE06": 0.11, "DD-PBE0": 0.11, "r²SCAN": 0.13, "PBEsol": 0.1}, "principal_values_in_HSE06_MHz": [2.92, 2.63, 2.58], "axis_of_b_in_HSE06": "-0.25 0.74 0.63"}, {"nucleus": "⁸⁹Y", "count": 2, "place_Å": "-4.92 -5.31 -0.01", "from_the_nearest_atom_with_the_most_spin_Å": 4.96, "neighbours": "6 O at 2.24 to 2.37 Å", "spin_on_each_atom": {"HSE06": 0.002, "DD-PBE0": 0.001, "r²SCAN": 0.002, "PBEsol": 0.002}, "spin_in_its_sphere_in_HSE06": {"p": 0.003, "d": 0.001, "f": 0.001}, "isotropic_a_MHz": {"HSE06": -0.28, "DD-PBE0": -0.36, "r²SCAN": -0.17, "PBEsol": 0.52}, "axial_b_MHz": {"HSE06": -0.33, "DD-PBE0": -0.3, "r²SCAN": -0.49, "PBEsol": -0.6}, "principal_values_in_HSE06_MHz": [-0.94, 0.05, 0.04], "axis_of_b_in_HSE06": "0.60 0.63 0.50"}], "agreement_between_methods": {"about": "Each is against HSE06. The overlap is 1 − Σ|s − s′|/Σ(|s| + |s′|) over all atoms, and is 1 where their spins are the same. The counts and the mean are over the shells above that have a principal value of 5 MHz or more in HSE06, and the mean is of the changes' sizes, in the principal value whose axis lies nearest to that of HSE06's largest. DD-PBE0 has nearly HSE06's share of exact exchange in this host, so their agreement is little test.", "DD-PBE0": {"overlap_of_the_atoms'_spins": 0.99, "shells_with_the_same_sign_of_a": "3 of 3", "same_strongest_shell": true, "mean_change_in_the_largest_principal_value_percent": 3}, "r²SCAN": {"overlap_of_the_atoms'_spins": 0.9, "shells_with_the_same_sign_of_a": "3 of 3", "same_strongest_shell": true, "mean_change_in_the_largest_principal_value_percent": 27}, "PBEsol": {"overlap_of_the_atoms'_spins": 0.77, "shells_with_the_same_sign_of_a": "3 of 3", "same_strongest_shell": true, "mean_change_in_the_largest_principal_value_percent": 29}}, "host_crystal": {"space_group": "Ia-3", "primitive_cell_Å": ["5.3045 5.3045 5.3045", "5.3045 -5.3045 -5.3045", "-5.3045 5.3045 -5.3045"], "supercell_matrix": [[-1, 1, 0], [0, -1, 1], [1, 2, 1]], "nearest_image_Å": 15}, "run_times": ["a rough start in PBEsol or PBEsol+U, an HSE06 relaxation, and the couplings in HSE06 and then in the three other methods, in VASP (160 atoms): 5,491 s on 32 vCPUs (AMD EPYC)."]}